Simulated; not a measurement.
{"formula": "Ni3Ga2Te2", "space_group": "R-3m", "property": "electric field gradients and quadrupole couplings", "method": {"name": "r²SCAN", "program": "our DFT code", "known_error": "In our tests on 74 crystals, none a known magnet or with a U, 83 quadrupole couplings lay typically 10% from the measured ones, but small ones can be far off, and in four salts with nearly degenerate d orbitals Fe's Mössbauer splittings were mostly 1.6 to 3 times too large."}, "notes": ["The gradients are for atoms at rest. Vzz is the tensor's principal value of largest size. A coupling is the size of eQVzz/h, for the isotope's tabulated quadrupole moment Q (Stone, IAEA, INDC(NDS)-0833, 2021). A site's number counts its element's sites in the structure's order.", "Spin–orbit coupling is left out, which can move the gradients at and beside Te. In our tests it moved some heavy elements' by next to nothing, and Bi's in Bi₂Se₃ by over half.", "The gradient at Ni is less sure than the known error says. In our repeats of gradients over 0.3 × 10²¹ V/m² that passed our other checks, our DFT code's and VASP's sizes differed by over a quarter at 17 of 48 sites of Ni and 12 of 44 of Ir, against 4% of all others.", "The gradients are those of the magnetic state, whose order, uneven filling of the orbitals or slight distortion can give a site a gradient or an asymmetry that the structure's symmetry forbids. Where it makes a site's atoms differ, the largest is given. An NQR line leaves out the hyperfine field of that order, which would split it."], "caution": "Some of these results are doubtful; see the notes after them.", "structure": {"cell": {"a": 4.924, "c": 20.271}, "sites": [["Ni", "9d", 0.5, 0, 0.5], ["Ga", "3a", 0, 0, 0], ["Ga", "3b", 0, 0, 0.5], ["Te", "6c", 0, 0, 0.2681]], "relaxed_in": "r²SCAN", "starting_structure": "a guess, made by putting other elements into a known structure and scaling its cell"}, "values": {"sites": {"Ni": {"Vzz_1e21_V_per_m2": -4.05, "asymmetry": 0.75, "isotope": "61Ni", "quadrupole_coupling_size_MHz": 15.9, "highest_NQR_line_MHz": 8.64}, "Ga1": {"Vzz_1e21_V_per_m2": 1.41, "asymmetry": 0.0, "Vzz_axis": "along c", "isotope": "69Ga", "quadrupole_coupling_size_MHz": 5.84, "highest_NQR_line_MHz": 2.92}, "Ga2": {"Vzz_1e21_V_per_m2": 20.9, "asymmetry": 0.0, "Vzz_axis": "along c", "isotope": "69Ga", "quadrupole_coupling_size_MHz": 86.4, "highest_NQR_line_MHz": 43.2}, "Te": {"Vzz_1e21_V_per_m2": null}}}, "ground_state": {"method": "r²SCAN", "program": "our DFT code", "energy_above_hull_meV_per_atom": 300, "magnetic_order": "antiferromagnetic"}, "notes_on_the_results": {"notes": ["In 10²¹ V/m², Vzz comes out as −0.32 (asymmetry 0.00) at Te. That isn't given as a value, since it changes much with the k-points.", "By Löwdin's projections, Ga1's p orbital along the axis of Vzz holds 0.52 electrons, and the two across it 0.51 each on average; Ga2's p orbital along the axis of Vzz holds 0.45 electrons, and the two across it 0.88 each on average. These counts move charge from anions to cations, so they compare only between sites with like neighbours, and to about 0.03 electron. In our tests such counts followed large changes of a gradient, but not always those of about 10%.", "At Ni, a coarser mesh of k-points may change the gradient by up to a quarter, or by 0.04 × 10²¹ V/m² where it is small.", "The remaining notes are on the crystal's structure and ground state.", "The crystal's relaxation moved far from the starting structure.", "Only some starts reach its moments, and DFT often gives such a metal moments that the real one lacks, so this one's may not be real."]}, "run_times": {"this_property": ["Our DFT code, r²SCAN single point with electric field gradients, 2 runs (14 atoms, spin-polarised): 26 s (392 k-points) and 42 s (784 k-points) on 16 vCPUs (AMD EPYC).", "Our DFT code, r²SCAN single point (14 atoms, 400 k-points, spin-polarised): 35 s on 16 vCPUs (AMD EPYC).", "Together these used 27 vCPU-minutes."]}}